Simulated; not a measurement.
{"formula": "Al5C3N", "space_group": "P6_3mc", "property": "point defect", "of": {"defect": "N vacancy"}, "method": {"name": "HSE06 supercell at one k-point, with the atoms held where r²SCAN left them after a search in PBEsol, and corrected for its size", "program": "VASP 6.6.1, with our DFT code for the band gap and the permittivities, and pydefect 0.10.1 for the correction", "known_error": "Seven anion vacancies' levels were 0.5 eV from measured ones on average."}, "notes": ["Charges from +3 to −1 were calculated, in a supercell of 126 atoms whose images lie 8.7 Å apart. There, at one mean-value k-point, away from Γ, VASP relaxed twelve defect structures with PBEsol, and then, with r²SCAN, the best at each charge that the defect held. A relaxation stops, often at its first step in the second functional, once it is predicted to gain under 4 meV more in the first or 8 meV in the second, and that gain is counted. One that runs out of steps may have up to 50 meV left. The size correction (after Kumagai and Oba) uses a static permittivity of 13.8 to 14.4 by axis.", "The remaining notes are on the crystal's structure and ground state.", "A real form can lie above another if it is made at high pressure or temperature. DFT can also misrank two forms, as r²SCAN puts rutile above anatase, and hcp Co above bcc.", "The gap in r²SCAN is typically 20 to 30% too narrow, by our tests."], "caution": "Some of these results are doubtful; see the notes after them.", "values": {"host_band_gap_eV": 1.63, "stable_charges": [1, 0], "further_charges_may_be_stable": true, "transition_levels": [{"charges": "+1/0", "above_valence_band_eV": null, "below_conduction_band_eV": null}]}, "structure": {"cell": {"a": 3.289, "c": 21.682}, "sites": [["Al", "2a", 0, 0, 0], ["Al", "2a", 0, 0, 0.1883], ["Al", "2b", "1/3", "2/3", 0.0846], ["Al", "2b", "1/3", "2/3", 0.3028], ["Al", "2b", "1/3", "2/3", 0.8946], ["C", "2a", 0, 0, 0.0985], ["C", "2a", 0, 0, 0.3455], ["C", "2b", "1/3", "2/3", 0.9817], ["N", "2b", "1/3", "2/3", 0.218]], "relaxed_in": "r²SCAN", "starting_structure": "a measured one from the Crystallography Open Database"}, "ground_state": {"method": "r²SCAN", "program": "our DFT code", "energy_above_hull_meV_per_atom": 55, "magnetic_order": "none"}, "notes_on_the_results": {"notes": ["VASP then ran HSE06 on three of the defect's structures and on the perfect cell, with the atoms held. Those are the states that were stable in r²SCAN or might become so, and the hybrid hasn't tested any other charge. The valence-band top is the perfect cell's highest level, moved by r²SCAN's step from its k-point to the true top, and the gap of 1.6 eV is HSE06's by our DFT code.", "A carrier that is widely spread in r²SCAN isn't shown to be localised in the hybrid. In so small a cell its exchange with itself and the size correction then make its level too deep, so that isn't settled.", "A charge of −1 isn't counted, since its last carriers may belong to the host, and stay near the defect only in so small a cell. But it may be a real state of the defect.", "As the Fermi level rises through the gap, the defect's charge seems to go from +1 to 0, then −1. (+1/0) isn't settled, and came out 1.54 eV above the valence-band top and 0.08 eV below the conduction-band bottom. (0/−1) isn't settled, and came out 1.60 eV above the valence-band top and 0.03 eV below the conduction-band bottom.", "Counting from the valence-band top, the study from r²SCAN's energies, in the same gap, has (+1/0) not settled.", "At a charge of +1, its 4 nearest Al (at first 1.84 to 2.01 Å away) move by up to 0.2 Å outwards and 0.1 Å inwards. At a charge of 0, with one unpaired electron and 54% of the atoms' spin on three Al, one C and one N, its 4 nearest Al (at first 1.84 to 2.01 Å away) move by up to 0.2 Å outwards and 0.3 Å inwards. At a charge of −1, its 4 nearest Al (at first 1.84 to 2.01 Å away) move by up to 0.2 Å outwards and 0.5 Å inwards.", "At a charge of 0 the structure wasn't relaxed in the hybrid, and may spread the electron too far in so polar a crystal, so its level may be deeper.", "Not every starting structure settled in the search for a distortion that traps an electron at a charge of +1, so a lower state at a charge of 0 may have been missed.", "The remaining notes are on the crystal's structure and ground state.", "Another structure of this formula, one from the Materials Project in space group P6_3/mmc, lies 9 meV per atom below the crystal."]}, "run_times": {"this_property": ["Our DFT code, r²SCAN single point (18 atoms, 98 k-points): 10 s on 4 vCPUs (AMD EPYC).", "Our DFT code, HSE06 single point (18 atoms, 128 k-points): 36 s on 16 vCPUs (AMD EPYC).", "Our DFT code, r²SCAN single point with band energies (18 atoms, 162 k-points, bands at 4 k-points): 32 s on 4 vCPUs (Intel Xeon).", "Our DFT code, r²SCAN DFPT Γ-point phonons, permittivity and Born charges with their ground state (18 atoms, 128 k-points, further k-points of its own for the field's response): 39 s on 16 vCPUs (AMD EPYC).", "pydefect, finite-size charge corrections, 16 runs: 2 to 6 s each on 4 vCPUs (AMD EPYC), summing to 49 s.", "Its runs, timed or not, include those on the perfect crystal, and the semilocal search for the defect's structures."]}}